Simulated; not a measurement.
{"formula": "C8H9IO2", "space_group": "Cmc2_1", "property": "electric field gradients and quadrupole couplings", "method": {"name": "r²SCAN+rVV10", "program": "dft", "known_error": "In our tests on 74 crystals, 83 quadrupole couplings of various elements lay typically 10% from the measured ones, and within 25% four times in five, though small ones can be far off."}, "notes": ["The gradients are for atoms at rest. Vzz is the tensor's principal value of largest size. A coupling is the size of eQVzz/h, for the isotope's tabulated quadrupole moment Q (Stone, IAEA, INDC(NDS)-0833, 2021). A site's number counts its element's sites in the structure's order.", "Spin–orbit coupling is left out, which can move the gradients at and beside I. In our tests it moved some heavy elements' by next to nothing, and Bi's in Bi₂Se₃ by over half.", "Our tests had no ²H. Where water or a CH₃, NH₃ or NH₄ group turns, a measured coupling is an average, and can be far smaller.", "The remaining notes are on the crystal's structure and ground state.", "In a crystal of molecules, the gap in r²SCAN+rVV10 was typically 35 to 45% narrower than by G₀W₀ in our tests."], "values": {"sites": {"C1": {"Vzz_1e21_V_per_m2": 3.18, "asymmetry": 0.03}, "C2": {"Vzz_1e21_V_per_m2": 2.54, "asymmetry": 0.4}, "C3": {"Vzz_1e21_V_per_m2": 1.42, "asymmetry": 0.59}, "C4": {"Vzz_1e21_V_per_m2": -3.02, "asymmetry": 0.1}, "C5": {"Vzz_1e21_V_per_m2": 4.81, "asymmetry": 0.06}, "H1": {"Vzz_1e21_V_per_m2": 2.84, "asymmetry": 0.06, "isotope": "2H", "quadrupole_coupling_size_MHz": 0.196, "highest_NQR_line_MHz": 0.15}, "H2": {"Vzz_1e21_V_per_m2": 2.78, "asymmetry": 0.1, "isotope": "2H", "quadrupole_coupling_size_MHz": 0.192, "highest_NQR_line_MHz": 0.149}, "H3": {"Vzz_1e21_V_per_m2": 2.91, "asymmetry": 0.1, "isotope": "2H", "quadrupole_coupling_size_MHz": 0.201, "highest_NQR_line_MHz": 0.156}, "H4": {"Vzz_1e21_V_per_m2": 2.67, "asymmetry": 0.08, "isotope": "2H", "quadrupole_coupling_size_MHz": 0.184, "highest_NQR_line_MHz": 0.142}, "H5": {"Vzz_1e21_V_per_m2": 2.65, "asymmetry": 0.09, "isotope": "2H", "quadrupole_coupling_size_MHz": 0.183, "highest_NQR_line_MHz": 0.141}, "O": {"Vzz_1e21_V_per_m2": 17.1, "asymmetry": 0.67, "isotope": "17O", "quadrupole_coupling_size_MHz": 10.6, "highest_NQR_line_MHz": 2.95}, "I": {"Vzz_1e21_V_per_m2": 116, "asymmetry": 0.13, "Vzz_axis": "towards a neighbouring C", "isotope": "127I", "quadrupole_coupling_size_MHz": 1932, "highest_NQR_line_MHz": 578}}}, "structure": {"cell": {"a": 12.228, "b": 8.505, "c": 8.248}, "sites": [["C", "4a", 0, 0.0546, 0], ["C", "4a", 0, 0.2913, 0.2306], ["C", "8b", 0.0991, 0.1129, 0.0556], ["C", "8b", 0.0996, 0.2327, 0.1718], ["C", "8b", 0.2069, 0.2611, 0.669], ["H", "4a", 0, 0.0381, 0.4098], ["H", "8b", 0.1429, 0.1951, 0.7302], ["H", "8b", 0.1752, 0.0666, 0.0087], ["H", "8b", 0.2021, 0.2421, 0.5383], ["H", "8b", 0.1975, 0.3862, 0.6957], ["O", "8b", 0.1919, 0.2972, 0.2322], ["I", "4a", 0, 0.4639, 0.4115]], "relaxed_in": "r²SCAN+rVV10", "starting_structure": "a measured one from the Crystallography Open Database"}, "ground_state": {"method": "r²SCAN+rVV10", "program": "dft", "energy_above_hull_meV_per_atom": 241, "magnetic_order": "none"}, "notes_on_the_results": {"notes": ["Among the atoms of I, Vzz lies along 2 different directions.", "By Löwdin's projections, I's p orbital along the axis of Vzz holds 1.07 electrons, and the two across it 1.94 each on average. These counts move charge from anions to cations, so they compare only between sites with like neighbours, and to about 0.03 electron. In our tests such counts followed large changes of a gradient, but not always those of about 10%.", "The remaining notes are on the crystal's structure and ground state.", "Its volume ends 7% smaller than in the measured structure from which it began. The calculation leaves out thermal and zero-point expansion."]}, "run_times": {"this_property": ["r²SCAN+rVV10 single point with electric field gradients (40 atoms, 90 k-points): 22 s on 16 vCPUs (Intel Xeon).", "r²SCAN+rVV10 single point (40 atoms, 90 k-points): 35 s on 16 vCPUs (Intel Xeon).", "Together these used 15 vCPU-minutes."]}}